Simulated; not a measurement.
{"formula": "Sr2NdTaO6", "space_group": "P2_1/c", "property": "point defect", "of": {"defect": "F on O's site", "site": ["O", "4e", 0.1772, 0.0352, 0.2722]}, "method": {"name": "HSE06 supercell at one k-point, with the atoms held where r²SCAN left them after a search in PBEsol, and corrected for its size", "program": "VASP 6.6.1, with our DFT code for the band gap and the permittivities, and pydefect 0.10.1 for the correction"}, "notes": ["Charges from +1 to −1 were calculated, in a supercell of 80 atoms whose images lie 11.7 Å apart. There, at one mean-value k-point, away from Γ, VASP relaxed twelve defect structures with PBEsol, and then, with r²SCAN, the best at each charge that the defect held. A relaxation stops, often at its first step in the second functional, once it is predicted to gain under 4 meV more in the first or 8 meV in the second, and that gain is counted. One that runs out of steps may have up to 50 meV left. The size correction (after Kumagai and Oba) uses a static permittivity of 27 to 36 by axis. Of three sites it is on the one that is lowest at a charge of +1, by 0.02 and 0.11 eV in PBEsol. Its other charges were started only there, and on another site its levels may differ.", "Only the nearest neighbours are listed, so longer bonds may be left out.", "In such a compound of Ta, HSE06's gap may be too wide as well as too narrow, and the levels' depths err with it.", "The remaining notes are on the crystal's structure and ground state.", "Nd is calculated as trivalent, with its 4f electrons held in the core, so their moment and levels are left out. Its PAW file is pslibrary's, regenerated with an added f projector that was set by agreement with VASP.", "The gap in r²SCAN is usually too narrow, but the 4f levels that are left out, above all Pr's and Tb's, can really lie inside a wide gap, and make the real one narrower still.", "The ground state's values with spin–orbit coupling are our DFT code's without it, plus the changes that VASP finds in r²SCAN, since our DFT code can't add it with our PAW files that hold 4f electrons in the core."], "caution": "Some of these results are doubtful; see the notes after them.", "structure": {"cell": {"a": 5.871, "b": 6.015, "c": 10.203, "beta": 124.82}, "sites": [["Sr", "4e", 0.2604, 0.0443, 0.7487], ["Nd", "2a", 0, 0, 0], ["Ta", "2d", 0.5, 0, 0.5], ["O", "4e", 0.1772, 0.0352, 0.2722], ["O", "4e", 0.2735, 0.6863, 0.0469], ["O", "4e", 0.3732, 0.2729, 0.555]], "relaxed_in": "r²SCAN", "starting_structure": "a measured one from the Crystallography Open Database"}, "values": {"host_band_gap_eV": 5.27, "stable_charges": [1, 0], "further_charges_may_be_stable": true, "transition_levels": [{"charges": "+1/0", "above_valence_band_eV": null, "below_conduction_band_eV": null}]}, "ground_state": {"method": "r²SCAN", "program": "our DFT code", "energy_above_hull_meV_per_atom": 0, "magnetic_order_without_4f_moments": "none"}, "notes_on_the_results": {"notes": ["VASP then ran HSE06 on two of the defect's structures and on the perfect cell, with the atoms held. Those are the states that were stable in r²SCAN or might become so, and the hybrid hasn't tested any other charge. The valence-band top is the perfect cell's highest level, moved by r²SCAN's step from its k-point to the true top, and the gap of 5.3 eV is HSE06's by our DFT code. These values leave out spin–orbit coupling, which narrows the ground state's gap by 0.06 eV. The 4f electrons of Nd are held in the core, so any band edge, level or trapping that they would bring is left out.", "As the Fermi level rises through the gap, the defect's charge goes from +1 to 0. (+1/0) isn't settled: at a charge of 0, the study in r²SCAN, with self-interaction taken out, traps its electron, and the hybrid binds it less than that study does, and by under 0.6 eV if at all, on a structure from that study. It isn't known whether the defect can turn negative.", "Counting from the valence-band top, the study from r²SCAN's energies, in the same gap, has (+1/0) at 4.84 eV. That study's energy at a charge of 0 isn't plain r²SCAN's, whose self-interaction tends to spread a carrier. The trapped electron's energy is taken from its orbital, as calculated in the same structure without that carrier.", "At a charge of +1, it has 1 Ta at 2.28 Å, 1 Nd at 2.42 Å and 2 Sr at 2.50 to 2.65 Å, where O had 1 Ta at 2.00 Å, 1 Nd at 2.35 Å and 2 Sr at 2.50 to 2.61 Å.", "With self-interaction taken out, the study in r²SCAN traps an electron 0.43 eV from the conduction-band bottom, at a charge of 0. Methods can differ by half an eV or more on such a carrier, even on one structure.", "At a charge of −1 the extra electrons spread widely from each of the search's usual starting structures that settled in PBEsol, whose conduction band lies too low. So four distorted starting structures were relaxed again at a k-point where that band lies 0.18 eV higher. None gave a settled structure with those electrons localised in the gap. A DX centre isn't ruled out.", "These further numbers aren't settled. A state at a charge of 0 isn't counted, since a carrier is bound less than in r²SCAN with its self-interaction taken out. If it is counted, then by HSE06's own states, at +1 and 0, (+1/0) lies 0.02 eV inside the conduction band.", "No starting structure put a second electron into the first one's distortion, so a state with two may lie lower than any here, which would deepen its level or add one."], "on_the_method": {"known_error": "Twenty donors' levels were 0.13 eV from measured ones on average, but the eight deeper than 0.1 eV were 0.3 off and the worst 1.2."}}, "run_times": {"this_property": ["Our DFT code, r²SCAN single point (20 atoms, 36 k-points): 9 s on 4 vCPUs (Intel Xeon 6975P-C).", "Our DFT code, HSE06 single point with band energies (20 atoms, 24 k-points, bands at 4 k-points): 97 s on 16 vCPUs (AMD EPYC).", "Our DFT code, r²SCAN single point with band energies (20 atoms, 64 k-points, bands at 4 k-points): 29 s on 4 vCPUs (AMD EPYC).", "Our DFT code, r²SCAN DFPT Γ-point phonons, permittivity and Born charges with their ground state (20 atoms, 36 k-points, 144-point k-mesh for the field's response in a reduced basis): 9.6 min on 16 vCPUs (AMD EPYC).", "pydefect, finite-size charge corrections, 18 runs: 2 to 4 s each on 4 vCPUs (AMD EPYC), summing to 48 s.", "Its runs, timed or not, include those on the perfect crystal, and the semilocal search for the defect's structures."]}}